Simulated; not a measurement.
{"formula": "BaZn3Al4", "space_group": "P4/mmm", "property": "plasma frequency and Fermi velocity", "method": {"name": "r²SCAN", "program": "The DFT code and BoltzTraP2 26.3.1", "known_error": "In our tests on 28 metals, its plasma frequencies missed the measured ones by 13% in the median and were mostly too high, most of all in the magnets Fe and FeSn, at 1.7 and 2.6 times the measured."}, "notes": ["BoltzTraP2 interpolated the bands from 126 irreducible k-points. The sums over the Fermi surface are at 300 K, without spin–orbit coupling. The plasma frequency is Drude's, unscreened. All electrons are taken to have one mean free path λ, which isn't calculated. Correlations that make electrons heavier are left out."], "values": {"plasma_frequency_eV": 5.28, "rms_fermi_velocity_1e5_m_per_s": 8.77, "resistivity_times_mean_free_path_1e-16_ohm_m2": 16.4, "lowest_plasma_frequency_eV": 3.0, "highest_plasma_frequency_eV": 6.1, "resistivity_times_mean_free_path_along_best_axis_1e-16_ohm_m2": 12.5, "resistivity_times_mean_free_path_along_worst_axis_1e-16_ohm_m2": 43.4}, "structure": {"cell": {"a": 4.367, "c": 8.472}, "sites": [["Ba", "1a", 0, 0, 0], ["Zn", "1b", 0, 0, 0.5], ["Zn", "2h", 0.5, 0.5, 0.1547], ["Al", "4i", 0, 0.5, 0.3299]], "relaxed_in": "r²SCAN", "starting_structure": "a calculated one from the Alexandria database"}, "ground_state": {"method": "r²SCAN", "program": "dft", "energy_above_hull_meV_per_atom": 38, "magnetic_order": "none"}, "notes_on_the_results": {"notes": ["The plasma frequency is 6.10 eV in the ab plane and 3.00 along c, with a root mean square of 5.28. On their own k-mesh, these sums have 0.28 states per eV and atom at the Fermi level.", "The resistivity times λ is 12.5 × 10⁻¹⁶ Ω m² in the ab plane and 43.4 along c, with a harmonic mean of 16.4."]}, "run_times": {"this_property": ["r²SCAN single point with band energies, 2 runs (8 atoms, 294 k-points): 10 s (bands at 60 k-points) and 14 s (bands at 126 k-points) on 4 vCPUs (AMD EPYC).", "r²SCAN single point with band energies (8 atoms, 294 k-points, bands at 320 k-points): 7 s on 16 vCPUs (AMD EPYC).", "BoltzTraP2, band interpolation and Boltzmann transport, 2 runs (8 atoms): 6 s (4 bands, 60 irreducible k-points) and 9 s (5 bands, 126 irreducible k-points) on 4 vCPUs (Intel Xeon).", "Together these used 4.5 vCPU-minutes."]}}